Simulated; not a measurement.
{"formula": "C36H16N4O2", "space_group": "P-1", "property": "electric field gradients and quadrupole couplings", "method": {"name": "r²SCAN+rVV10", "program": "dft", "known_error": "In our tests on 74 crystals, 83 quadrupole couplings of various elements lay typically 10% from the measured ones, and within 25% four times in five, though small ones can be far off."}, "notes": ["The gradients are for atoms at rest. Vzz is the tensor's principal value of largest size. A coupling is the size of eQVzz/h, for the isotope's tabulated quadrupole moment Q (Stone, IAEA, INDC(NDS)-0833, 2021). A site's number counts its element's sites in the structure's order.", "Our tests had no ²H, and no ¹⁴N in a molecule. Where water or a CH₃, NH₃ or NH₄ group turns, a measured coupling is an average, and can be far smaller."], "caution": "Some of these results are doubtful; see the notes after them.", "values": {"sites": {"C1": {"Vzz_1e21_V_per_m2": 1.92, "asymmetry": 0.69}, "C2": {"Vzz_1e21_V_per_m2": 2.28, "asymmetry": 0.5}, "C3": {"Vzz_1e21_V_per_m2": 3.74, "asymmetry": 0.06}, "C4": {"Vzz_1e21_V_per_m2": 2.61, "asymmetry": 0.04}, "C5": {"Vzz_1e21_V_per_m2": 3.15, "asymmetry": 0.08}, "C6": {"Vzz_1e21_V_per_m2": -2.48, "asymmetry": 0.05}, "C7": {"Vzz_1e21_V_per_m2": -3.0, "asymmetry": 0.97}, "C8": {"Vzz_1e21_V_per_m2": 2.91, "asymmetry": 0.03}, "C9": {"Vzz_1e21_V_per_m2": 2.77, "asymmetry": 0.09}, "C10": {"Vzz_1e21_V_per_m2": 2.87, "asymmetry": 0.08}, "C11": {"Vzz_1e21_V_per_m2": 3.06, "asymmetry": 0.09}, "C12": {"Vzz_1e21_V_per_m2": 2.44, "asymmetry": 0.06}, "C13": {"Vzz_1e21_V_per_m2": 2.61, "asymmetry": 0.29}, "C14": {"Vzz_1e21_V_per_m2": 2.97, "asymmetry": 0.24}, "C15": {"Vzz_1e21_V_per_m2": 2.52, "asymmetry": 0.42}, "C16": {"Vzz_1e21_V_per_m2": -2.26, "asymmetry": 0.54}, "C17": {"Vzz_1e21_V_per_m2": 2.65, "asymmetry": 0.22}, "C18": {"Vzz_1e21_V_per_m2": -2.9, "asymmetry": 0.35}, "H1": {"Vzz_1e21_V_per_m2": 2.84, "asymmetry": 0.04, "isotope": "2H", "quadrupole_coupling_size_MHz": 0.196, "highest_NQR_line_MHz": 0.149}, "H2": {"Vzz_1e21_V_per_m2": 2.88, "asymmetry": 0.04, "isotope": "2H", "quadrupole_coupling_size_MHz": 0.199, "highest_NQR_line_MHz": 0.151}, "H3": {"Vzz_1e21_V_per_m2": 2.88, "asymmetry": 0.07, "isotope": "2H", "quadrupole_coupling_size_MHz": 0.199, "highest_NQR_line_MHz": 0.152}, "H4": {"Vzz_1e21_V_per_m2": 2.93, "asymmetry": 0.08, "isotope": "2H", "quadrupole_coupling_size_MHz": 0.203, "highest_NQR_line_MHz": 0.156}, "H5": {"Vzz_1e21_V_per_m2": 2.88, "asymmetry": 0.07, "isotope": "2H", "quadrupole_coupling_size_MHz": 0.199, "highest_NQR_line_MHz": 0.153}, "H6": {"Vzz_1e21_V_per_m2": 2.82, "asymmetry": 0.08, "isotope": "2H", "quadrupole_coupling_size_MHz": 0.195, "highest_NQR_line_MHz": 0.15}, "H7": {"Vzz_1e21_V_per_m2": 2.93, "asymmetry": 0.04, "isotope": "2H", "quadrupole_coupling_size_MHz": 0.203, "highest_NQR_line_MHz": 0.154}, "H8": {"Vzz_1e21_V_per_m2": 2.9, "asymmetry": 0.07, "isotope": "2H", "quadrupole_coupling_size_MHz": 0.2, "highest_NQR_line_MHz": 0.153}, "O": {"Vzz_1e21_V_per_m2": -15.9, "asymmetry": 0.01, "isotope": "17O", "quadrupole_coupling_size_MHz": 9.83, "highest_NQR_line_MHz": 2.95}, "N1": {"Vzz_1e21_V_per_m2": -5.46, "asymmetry": 0.09, "Vzz_axis": "at 89° to its shortest bond (to C)", "isotope": "14N", "quadrupole_coupling_size_MHz": 2.7, "highest_NQR_line_MHz": 2.08}, "N2": {"Vzz_1e21_V_per_m2": -7.62, "asymmetry": 0.1, "Vzz_axis": "at 51° to its shortest bond (to C)", "isotope": "14N", "quadrupole_coupling_size_MHz": 3.76, "highest_NQR_line_MHz": 2.92}}}, "structure": {"cell": {"a": 4.674, "b": 8.265, "c": 14.442, "alpha": 89.59, "beta": 88.86, "gamma": 74.79}, "sites": [["C", "2i", 0.0199, 0.029, 0.215], ["C", "2i", 0.0391, 0.766, 0.134], ["C", "2i", 0.1047, 0.1771, 0.2196], ["C", "2i", 0.1237, 0.9178, 0.1402], ["C", "2i", 0.1358, 0.6601, 0.0595], ["C", "2i", 0.1498, 0.2734, 0.7949], ["C", "2i", 0.1812, 0.0069, 0.7126], ["C", "2i", 0.2474, 0.7164, 0.4519], ["C", "2i", 0.2632, 0.5598, 0.4124], ["C", "2i", 0.2915, 0.2165, 0.1521], ["C", "2i", 0.3128, 0.7012, 0.9899], ["C", "2i", 0.3129, 0.9582, 0.0703], ["C", "2i", 0.408, 0.8475, 0.994], ["C", "2i", 0.3996, 0.1104, 0.0774], ["C", "2i", 0.4011, 0.8246, 0.4135], ["C", "2i", 0.4199, 0.3861, 0.708], ["C", "2i", 0.4295, 0.506, 0.3327], ["C", "2i", 0.4329, 0.2301, 0.6664], ["H", "2i", 0.0225, 0.2626, 0.2765], ["H", "2i", 0.0672, 0.545, 0.0568], ["H", "2i", 0.1182, 0.7542, 0.5149], ["H", "2i", 0.1475, 0.4768, 0.4455], ["H", "2i", 0.3502, 0.3341, 0.1585], ["H", "2i", 0.3721, 0.6172, 0.9314], ["H", "2i", 0.3899, 0.9449, 0.4442], ["H", "2i", 0.4489, 0.3825, 0.3045], ["O", "2i", 0.2824, 0.9146, 0.6479], ["N", "2i", 0.2542, 0.1592, 0.7234], ["N", "2i", 0.2457, 0.4086, 0.7876]], "relaxed_in": "r²SCAN+rVV10", "starting_structure": "a measured one from the Crystallography Open Database"}, "ground_state": {"method": "r²SCAN+rVV10", "program": "dft", "energy_above_hull_meV_per_atom": 182, "magnetic_order": "none"}, "notes_on_the_results": {"notes": ["By Löwdin's projections, N1's p orbital along the axis of Vzz holds 1.49 electrons, and the two across it 1.20 each on average; N2's p orbital along the axis of Vzz holds 1.58 electrons, and the two across it 1.17 each on average. These counts move charge from anions to cations, so they compare only between sites with like neighbours, and to about 0.03 electron. In our tests such counts followed large changes of a gradient, but not always those of about 10%.", "Where the asymmetry is near 1, Vzz's sign and axis say little.", "The remaining notes are on the crystal's structure and ground state.", "In our tests on crystals of molecules, so narrow a gap in r²SCAN+rVV10 was typically 25 to 40% narrower than HSE06's, which may itself be too narrow."]}, "run_times": {"this_property": ["r²SCAN+rVV10 single point with electric field gradients (58 atoms, 80 k-points): 25 s on 16 vCPUs (AMD EPYC).", "r²SCAN+rVV10 single point (58 atoms, 80 k-points): 28 s on 16 vCPUs (AMD EPYC).", "Together these used 14 vCPU-minutes."]}}